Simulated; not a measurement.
{"formula": "Ag4Au4Sn", "space_group": "I4/mmm", "property": "electric field gradients and quadrupole couplings", "method": {"name": "r²SCAN", "program": "dft", "known_error": "These runs use's own PAW data, which differ from the ground state's."}, "notes": ["The gradients are for atoms at rest. Vzz is the tensor's principal value of largest size. A coupling is the size of eQVzz/h, for the isotope's tabulated quadrupole moment Q (Stone, IAEA, INDC(NDS)-0833, 2021).", "Spin–orbit coupling is left out, which can move the gradients at and beside Au and Sn. In our tests it moved some heavy elements' by next to nothing, and Bi's in Bi₂Se₃ by over half."], "caution": "Some of these results are doubtful; see the notes after them.", "values": {"sites": {"Ag": {"Vzz_1e21_V_per_m2": -1.91, "asymmetry": 0.91}, "Au": {"Vzz_1e21_V_per_m2": -3.0, "asymmetry": 0.2, "Vzz_axis": "along c", "isotope": "197Au", "quadrupole_coupling_size_MHz": 39.6, "highest_NQR_line_MHz": 20.0}, "Sn": {"Vzz_1e21_V_per_m2": null}}}, "structure": {"cell": {"a": 8.686, "c": 4.294}, "sites": [["Ag", "8h", 0.3313, 0.3313, 0], ["Au", "8i", 0.3336, 0, 0], ["Sn", "2a", 0, 0, 0]], "relaxed_in": "r²SCAN", "starting_structure": "a calculated one from the Alexandria database"}, "ground_state": {"method": "r²SCAN", "program": "dft", "energy_above_hull_meV_per_atom": 47, "magnetic_order": "none"}, "notes_on_the_results": {"notes": ["In 10²¹ V/m², Vzz comes out as −1.08 (asymmetry 0.00) at Sn. That isn't given as a value, since it changes much with the k-points.", "By Löwdin's projections in the DFT code, Au's d orbitals hold 9.77 electrons, and dxy + dx²−y² − (dxz + dyz)/2 − dz² is −0.02, with z along the axis of Vzz. These counts move charge from anions to cations, so they compare only between sites with like neighbours, and to about 0.03 electron. A positive imbalance makes Vzz more positive, but uneven p orbitals, which aren't counted, often outweigh it.", "The gradient at Au is less sure than the known error says. Those of linear gold(I) were 11 to 38% too small, and those of square-planar gold(III) up to 1.9 mm/s off, most of all where the measured one is near zero.", "At Ag, a coarser mesh of k-points may change the gradient by up to a quarter, or by 0.04 × 10²¹ V/m² where it is small.", "Where the asymmetry is near 1, Vzz's sign and axis say little.", "The remaining notes are on the crystal's structure and ground state.", "Another structure of this formula, one from Alexandria in space group I4/mmm too but with its atoms arranged differently, lies 8 meV per atom below the crystal."]}, "run_times": {"this_property": ["r²SCAN single point with electric field gradients (9 atoms, 2,560 k-points): 2.3 min on 4 vCPUs (Intel Xeon).", "r²SCAN single point with electric field gradients on a coarser k-mesh as a check (9 atoms, 1,215 k-points): 48 s on 4 vCPUs (Intel Xeon).", "r²SCAN single point (9 atoms, 648 k-points): 44 s on 4 vCPUs (Intel Xeon).", "Together these used 15 vCPU-minutes."]}}